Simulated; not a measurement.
{"formula": "NdRh2Si2", "space_group": "I4/mmm", "property": "surface energy and work function", "of": {"face": "(0 0 1)", "termination": "half a plane of Nd, with Si at 1.28 Å beneath it as cut"}, "method": {"name": "r²SCAN on a slab", "program": "our DFT code", "known_error": "In our r²SCAN tests, work functions were 0.2 eV too low on average and up to 0.7 (37 faces of 16 crystals), and five elements' mean surface energies within 21% of measurement; compounds' are untested."}, "notes": ["The surface stress is rough: in our test on one face of a metal, it went from 0.8 to 1.9 N/m with the mesh and the thickness.", "The cut leaves half of one plane on each side, and a face that ends in a whole plane can have very different values.", "The cut breaks 23.9 Nd–Rh (3.26 Å), 23.9 Nd–Si (3.16 Å) and 6.0 Si–Si (2.55 Å) bonds per nm², for the two new faces together.", "The slab is bare and stoichiometric. A learned potential (PET-OMat) chose its cut and starting positions, from which r²SCAN relaxed it. A reconstruction may have been missed, and no other thickness was tried.", "The remaining notes are on the crystal's structure and ground state.", "Nd is calculated as trivalent, with its 4f electrons held in the core, so their moment and levels are left out. Its PAW file is pslibrary's, regenerated with an added f projector that was set by agreement with VASP."], "values": {"surface_energy_J_per_m2": 1.59, "work_function_eV": 2.52, "tensile_surface_stress_averaged_over_directions_N_per_m": 0.9, "outer_atoms_move_out_from_slab_middle_A": {"Nd": -0.28}}, "structure": {"cell": {"a": 4.089, "c": 10.144}, "sites": [["Nd", "2a", 0, 0, 0], ["Rh", "4d", 0, 0.5, 0.25], ["Si", "4e", 0, 0, 0.3741]], "relaxed_in": "r²SCAN", "starting_structure": "a measured one from the Crystallography Open Database", "slab": {"atoms": 30, "thickness_A": 15.2, "surface_cell": {"a": 4.09, "b": 8.18, "gamma": 90.0}}}, "ground_state": {"method": "r²SCAN", "program": "our DFT code", "energy_above_hull_meV_per_atom": 0, "magnetic_order_without_4f_moments": "none"}, "notes_on_the_results": {"notes": ["Another cut of this face gives 1.53 J/m², as the mean of its two sides."]}, "run_times": {"this_property": ["The learned potential PET-OMat, first guess at the structure, which DFT may not use (5 atoms): 8 s on 4 vCPUs (Intel Xeon).", "The learned potential PET-OMat, screening and relaxations of candidate slabs, 3 runs (at most 112 atoms): from 41 s (1 face) to 1.9 min (13 faces) on 16 vCPUs (AMD EPYC), summing to 3.5 min.", "Our DFT code, r²SCAN relaxation in a fixed cell, 5 runs (cell with vacuum): from 17 s (15 atoms, 81 k-points, 5 steps) to 78 s (40 atoms, 35 k-points, 6 steps) on 16 vCPUs (AMD EPYC), summing to 3.6 min.", "Our DFT code, r²SCAN single point, 4 runs: from 35 s (5 atoms, 2,548 k-points) to 71 s (5 atoms, 2,450 k-points) on 4 vCPUs (AMD EPYC), summing to 3.5 min.", "Our DFT code, r²SCAN single point, 6 runs: from 33 s (10 atoms, 1,260 k-points) to 83 s (30 atoms, 98 k-points, cell with vacuum) on 16 vCPUs (AMD EPYC), summing to 5.1 min.", "Together these used 3.5 vCPU-hours.", "These runs were for 5 cuts of its faces together."]}}